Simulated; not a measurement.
{"formula": "Ca2GdO3", "space_group": "P-3m1", "property": "magnetic moments under pressure", "method": {"name": "r²SCAN, from cells of slightly less and more volume with the shape and atoms relaxed, at 0 K", "program": "dft", "known_error": "In our tests of r²SCAN on three strongly magnetic metals, the net moment's fall with pressure was within 12% of the measured one in two of them, but three times too small in YFe₂, and in 29 crystals whose d ln m/d ln V was 1 or more, another meta-GGA found no magnetic order in half, and typically differed by a factor of two in the rest."}, "notes": ["The remaining notes are on the crystal's structure and ground state.", "Without a U, r²SCAN can turn an insulating oxide or halide with moments into a metal.", "r²SCAN can choose the wrong magnetic order in a metal."], "caution": "The crystal's structure or ground state is in some doubt; see the notes after the results.", "structure": {"cell": {"a": 3.387, "c": 8.444}, "sites": [["Ca", "2d", "1/3", "2/3", 0.3371], ["Gd", "1a", 0, 0, 0], ["O", "1b", 0, 0, 0.5], ["O", "2d", "1/3", "2/3", 0.8279]], "relaxed_in": "r²SCAN", "starting_structure": "a calculated one from the Open Quantum Materials Database"}, "values": {"log_moment_slope_with_log_volume": 0.06, "hydrostatic_bulk_modulus_GPa": 128}, "ground_state": {"method": "r²SCAN", "program": "dft", "energy_above_hull_meV_per_atom": 73, "magnetic_order": "antiferromagnetic"}, "notes_on_the_results": {"notes": ["With 2% less and more volume (steps of 0.02 in ln V), and the shape and atoms relaxed, in the same magnetic order, the pressure changes by +2.68 and −2.45 GPa, which is a bulk modulus of 128 GPa. Each 1% of volume changes a by 0.34% and c by 0.32%.", "The integral of the spin density's size, which is 1.22 μB per atom, changes by −0.11% when squeezed and by +0.11% when stretched, so d ln m/d ln V is 0.06.", "The remaining notes are on the crystal's structure and ground state.", "A non-collinear magnetic order, of which none was calculated, is likely to be lower.", "In its magnetic order, a distortion shifts atoms by up to 0.01 Å, which is averaged out in the structure that is given."]}, "run_times": {"this_property": ["r²SCAN relaxation in a fixed cell, 7 runs (24 atoms, 294 k-points, spin-polarised): from 63 s (2 steps) to 86 s (3 steps) on 16 vCPUs (AMD EPYC), summing to 8.8 min."]}}